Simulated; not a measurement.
{"formula": "Ti8MnAl2", "space_group": "Immm", "property": "Bader charges", "method": {"name": "r²SCAN, with Bader's analysis of the density", "program": "our DFT code", "known_error": "In our tests on over 100 crystals, our DFT code's and VASP's mean charges of an element differed by 0.01 e in the median, and by about 0.3 e at most, in perchlorates, where our DFT code's match a calculation with all the electrons."}, "notes": ["Sites are numbered by element in the order of the structure's list, and are given only where an element's atoms differ by 0.05 e or more.", "A Bader charge is not an oxidation state: in a salt it's usually smaller, and in an alloy it also counts how the atoms share the space.", "Our own script averages the atoms' charges, and gives any maximum of the density on a bond between two like atoms of a non-metal or metalloid to those atoms.", "Electrons between the atoms, as in an electride, count as an atom's unless the density has a maximum there.", "The remaining notes are on the crystal's structure and ground state.", "r²SCAN can give a metal moments that are too large, or that the real one lacks, and can choose the wrong order."], "values": {"mean_charges_e": {"Ti": 0.65, "Mn": -2.2, "Al": -1.51}, "charges_of_unlike_sites_e": {"Ti1": 0.64, "Ti2": 0.69, "Ti3": 0.64}, "mean_basin_volumes_Å3": {"Ti": 13.9, "Mn": 22.1, "Al": 23.6}}, "structure": {"cell": {"a": 4.599, "b": 6.005, "c": 13.09}, "sites": [["Ti", "4g", 0, 0.2621, 0], ["Ti", "4i", 0, 0, 0.1774], ["Ti", "8l", 0, 0.2329, 0.3704], ["Mn", "2b", 0, 0.5, 0.5], ["Al", "4j", 0.5, 0, 0.3118]], "relaxed_in": "r²SCAN", "starting_structure": "a calculated one from the Alexandria database"}, "ground_state": {"method": "r²SCAN", "program": "our DFT code", "energy_above_hull_meV_per_atom": 58, "magnetic_order": "antiferromagnetic"}, "run_times": {"this_property": ["Our DFT code, r²SCAN single point with Bader charges (22 atoms, 252 k-points, spin-polarised): 2.4 min on 16 vCPUs (Intel Xeon)."]}}